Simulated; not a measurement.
{"formula": "CsTa3O6(SeO3)2", "space_group": "P-3m1", "property": "relaxed structure and ground state", "method": {"name": "r²SCAN+D4", "program": "dft", "in_general": "The crystal is relaxed with density functional theory in a plane-wave PAW code, using r²SCAN+D4, with spin. That is r²SCAN, a meta-GGA functional, with the D4 correction for dispersion forces. DFT starts from a learned potential's guess (PET-MAD or PET-OMat) where that lies near the starting structure, and from the starting structure too where the guess goes far. A few collinear magnetic orders are tried wherever a moment survives, and the relaxation keeps the starting symmetry unless such an order lowers it. All this is at 0 K, for perfectly ordered crystals, without zero-point energy, spin–orbit coupling or a Hubbard U. D4 adds an attraction between pairs of atoms, whose strength goes by their elements, their numbers of neighbours and their estimated charges, and a term for triples. For many elements the pairs' strength can change abruptly with the number of neighbours, which put steps of up to 40 meV per atom in the energies of their measured crystals as we scaled the cells. Such steps turned up with Be, Na, Mg, K, Ca, Cr, Mn, Fe, Co, Ni, Rb, Sr, Tc, Ru, Pd, In, Sn, Cs, Ba, Eu, Re, Os, Tl and Pb, though seldom with some of them. Smaller ones, of up to about 7 meV per atom, also turned up with some of the other elements, most often Mo and W."}, "notes": ["The dispersion term of r²SCAN+D4 can change abruptly with an atom's number of neighbours. As we scaled measured crystals' cells, this put steps of up to 5 meV per atom in the energies of some with Cs. We didn't check this crystal or its elements' references for such a step. One could make its cell and energy wrong."], "structure": {"cell": {"a": 5.543, "c": 10.528}, "sites": [["Cs", "1a", 0, 0, 0], ["Ta", "1b", 0, 0, 0.5], ["Ta", "2d", "1/3", "2/3", 0.2992], ["Se", "2d", "1/3", "2/3", 0.7524], ["O", "6i", 0.1658, 0.8342, 0.3906], ["O", "6i", 0.4925, 0.5075, 0.8267]], "relaxed_in": "r²SCAN+D4", "starting_structure": "a measured one from the Crystallography Open Database", "before_relaxation": {"space_group": "P-3m1", "cell": {"a": 5.515, "c": 10.571}, "sites": [["Cs", "1a", 0, 0, 0], ["Ta", "1b", 0, 0, 0.5], ["Ta", "2d", "1/3", "2/3", 0.3004], ["Se", "2d", "1/3", "2/3", 0.7527], ["O", "6i", 0.166, 0.834, 0.3913], ["O", "6i", 0.4934, 0.5066, 0.8253]]}}, "values": {"volume_Å3_per_atom": 15.56, "density_g_per_cm3": 6.08, "formation_energy_eV_per_atom": -2.352, "band_gap_eV": 3.18, "least_direct_gap_eV": 3.18, "magnetic_order": "none"}, "measured": ["Measured at an unlisted temperature: a = 5.515 Å and c = 10.571 Å (Cao et al., Inorganic Chemistry, 2015; COD 4343180). The relaxed volume is 0.6% larger. In the measured cell, the relaxed fractional coordinates put every atom within 0.02 Å of its measured place."], "notes_on_the_results": {"notes": ["Relaxed CsTa₃O₆(SeO₃)₂: space group P-3m1, 18 atoms in the primitive cell, 15.56 Å³ per atom, 6.08 g/cm³", "Neighbours: Cs has 12 O at 3.32 Å. Ta1 has 6 O at 1.96 Å [TaO₆ octahedron]. Ta2 has 6 O (3 at 1.87 and 3 at 2.13 Å) [TaO₆ octahedron, uneven bonds, angles 85 to 96°]. Se has 3 O at 1.72 Å [SeO₃ trigonal pyramid]. O1 has 2 Ta at 1.87 and 1.96 Å (175° apart). O2 has 1 Se at 1.72 Å, 1 Ta at 2.13 Å (Se–O–Ta 114°) and 2 Cs at 3.32 Å. The shortest Ta–Ta distance is 3.84 Å.", "Formation energy: −2.352 eV per atom, from bcc Cs (space group Im-3m), bcc Ta (space group Im-3m), trigonal Se (space group P3_121) and O₂ molecules.", "Magnetism: no moments survive from a start with parallel spins.", "Band gap (r²SCAN+D4): 3.18 eV, direct, at Γ."]}, "run_times": {"this_calculation": ["r²SCAN+D4 single point, 2 runs (18 atoms): 15 s (48 k-points, spin-polarised) and 17 s (196 k-points) on 4 vCPUs (Intel Xeon).", "r²SCAN+D4 relaxation (18 atoms, 48 k-points, 7 steps): 15 s on 4 vCPUs (Intel Xeon).", "r²SCAN+D4 single point with band energies (18 atoms, 48 k-points, bands at 51 k-points): 7 s on 16 vCPUs (Intel Xeon).", "r²SCAN+D4 single point with band energies (18 atoms, 48 k-points, bands at 3 k-points): 10 s on 4 vCPUs (Intel Xeon).", "Together these used 5.7 vCPU-minutes."]}}